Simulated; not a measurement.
{"series": "on β-Si₃N₄(0001) with 6.0 NH₂ and 6.0 NH per nm²: MCl₃ binds at N–H and loses Cl as HCl", "what_changes": "the central atom M", "about": "These values are gathered from the members' own records, and the series may have further members that aren't given here. A pair of members is compared in the methods that have both. The methods disagree on it if two put it in opposite orders, each by more than any stated margin, and it's otherwise too close to tell if one is within that margin. Signs are counted likewise. A percentage is null where the mean size is within the margin. Agreement between methods doesn't show that they're right.", "quantities": [{"quantity": "the barrier from the lowest earlier minimum on the surface to the saddle, in eV", "methods_and_checks": ["Plane-wave PAW DFT on slabs in VASP 6.6.1, with no zero-point terms. A learned potential proposed the structures, r²SCAN+rVV10 converged them, and any other method is a single point on those. This sort of step missed our check against measurements. Against 4 measured apparent activation energies, of silanes with silica's OH and of water with Al–CH₃, with zero-point terms added, r²SCAN+rVV10 was off by 0.27 eV on average (31% of their mean size), and too low in 2. On the same structures the error was 0.26 eV (30%) in HSE06-D3(BJ), 0.28 eV (33%) in rev-vdW-DF2, 0.48 eV (56%) in RPBE. Of 5 differences over 0.3 eV between those cases, r²SCAN+rVV10 had the right sign in 3, and was off by 0.45 eV (55%) on average. One reference was measured in supercritical CO₂, and one is our slope through two measured rates. No barrier of a metal precursor, or on a nitride, was checked. As a rough test of energies, one molecule's ligand exchanges in r²SCAN+rVV10 released this share of a whole cycle's measured heat, which includes the film's condensation: 72% for Al₂O₃. These checks, and any counts of repeated searches, are from calculations in our DFT code, another code. On our DFT code's structures for 81 cases, VASP's barriers and energies differed from that code's by a mean 0.016 eV in r²SCAN+rVV10 (1.4% of their mean size), by 0.009 eV or less in HSE06-D3(BJ) and RPBE (under 1%), and by 0.031 eV in rev-vdW-DF2 (3%). In the 38 quickest of 64 cases that were repeated whole, r²SCAN+rVV10's values differed by a median 0.013 eV (1%). But three of those searches ended with another path or site, and had values up to fourfold, or 1.5 eV, apart. RPBE has no dispersion term, so can put a state that dispersion binds, as it does a large adsorbed molecule, far too high. The methods' agreement is therefore also counted without it. A value “on a cluster” is a hybrid's on the slab, corrected to the named method on a cluster that is cut from it, and so isn't independent of that hybrid's."], "members": [{"member": "As", "note": "Its own record lists a doubt. Its saddle is very loose, or another motion's.", "r²SCAN+rVV10": 1.01, "CCSD(T) on a cluster": 0.98, "HSE06-D3(BJ)": 0.94, "rev-vdW-DF2": 1.04, "RPBE": 1.19, "ωB97M-V on a cluster": 1.02}, {"member": "Ga (monomer)", "note": "Its own record lists a doubt. Its saddle is very loose, or another motion's.", "r²SCAN+rVV10": 1.49, "HSE06-D3(BJ)": 1.53, "rev-vdW-DF2": 1.43, "RPBE": 1.51, "ωB97M-V on a cluster": 1.45}, {"member": "In (monomer)", "r²SCAN+rVV10": 0.8, "HSE06-D3(BJ)": 0.82, "rev-vdW-DF2": 0.81, "RPBE": 1.29, "ωB97M-V on a cluster": 0.94}, {"member": "P", "r²SCAN+rVV10": 0.67, "CCSD(T) on a cluster": 0.65, "HSE06-D3(BJ)": 0.6, "rev-vdW-DF2": 0.7, "RPBE": 0.91, "ωB97M-V on a cluster": 0.68}], "agreement": {"margin": 0.03, "all methods but CCSD(T) on a cluster and RPBE and ωB97M-V on a cluster": {"on_each_member's_sign": {"agree": 4, "disagree": 0}, "on_each_pair's_order": {"agree": 6, "disagree": 0}}, "all methods": {"on_each_member's_sign": {"agree": 4, "disagree": 0}, "on_each_pair's_order": {"agree": 5, "disagree": 1}}, "HSE06-D3(BJ) against r²SCAN+rVV10": {"on_each_member's_sign": {"agree": 4, "disagree": 0}, "on_each_pair's_order": {"agree": 6, "disagree": 0}, "mean_difference": -0.02, "mean_absolute_difference_as_percent_of_the_mean_size": 5.0, "mean_absolute_difference_in_changes_between_members_as_percent_of_their_mean_size": 15.7}, "rev-vdW-DF2 against r²SCAN+rVV10": {"on_each_member's_sign": {"agree": 4, "disagree": 0}, "on_each_pair's_order": {"agree": 6, "disagree": 0}, "mean_difference": 0.0025, "mean_absolute_difference_as_percent_of_the_mean_size": 3.3, "mean_absolute_difference_in_changes_between_members_as_percent_of_their_mean_size": 10.9}, "RPBE against r²SCAN+rVV10": {"on_each_member's_sign": {"agree": 4, "disagree": 0}, "on_each_pair's_order": {"agree": 5, "disagree": 1}, "mean_difference": 0.232, "mean_absolute_difference_as_percent_of_the_mean_size": 23.4, "mean_absolute_difference_in_changes_between_members_as_percent_of_their_mean_size": 55.1}, "ωB97M-V on a cluster against r²SCAN+rVV10": {"on_each_member's_sign": {"agree": 4, "disagree": 0}, "on_each_pair's_order": {"agree": 6, "disagree": 0}, "mean_difference": 0.03, "mean_absolute_difference_as_percent_of_the_mean_size": 5.0, "mean_absolute_difference_in_changes_between_members_as_percent_of_their_mean_size": 20.2}, "CCSD(T) on a cluster against r²SCAN+rVV10": {"on_each_member's_sign": {"agree": 2, "disagree": 0}, "on_each_pair's_order": {"agree": 1, "disagree": 0}, "mean_difference": -0.025, "mean_absolute_difference_as_percent_of_the_mean_size": 3.0, "mean_absolute_difference_in_changes_between_members_as_percent_of_their_mean_size": 2.9}}}, {"quantity": "the largest rise on the whole way from the reactants to the products, any desorption included, in eV", "methods_and_checks": ["Plane-wave PAW DFT on slabs in VASP 6.6.1, with no zero-point terms. A learned potential proposed the structures, r²SCAN+rVV10 converged them, and any other method is a single point on those. This sort of step missed our check against measurements. Against 4 measured apparent activation energies, of silanes with silica's OH and of water with Al–CH₃, with zero-point terms added, r²SCAN+rVV10 was off by 0.27 eV on average (31% of their mean size), and too low in 2. On the same structures the error was 0.26 eV (30%) in HSE06-D3(BJ), 0.28 eV (33%) in rev-vdW-DF2, 0.48 eV (56%) in RPBE. Of 5 differences over 0.3 eV between those cases, r²SCAN+rVV10 had the right sign in 3, and was off by 0.45 eV (55%) on average. One reference was measured in supercritical CO₂, and one is our slope through two measured rates. No barrier of a metal precursor, or on a nitride, was checked. As a rough test of energies, one molecule's ligand exchanges in r²SCAN+rVV10 released this share of a whole cycle's measured heat, which includes the film's condensation: 72% for Al₂O₃. These checks, and any counts of repeated searches, are from calculations in our DFT code, another code. On our DFT code's structures for 81 cases, VASP's barriers and energies differed from that code's by a mean 0.016 eV in r²SCAN+rVV10 (1.4% of their mean size), by 0.009 eV or less in HSE06-D3(BJ) and RPBE (under 1%), and by 0.031 eV in rev-vdW-DF2 (3%). In the 38 quickest of 64 cases that were repeated whole, r²SCAN+rVV10's values differed by a median 0.013 eV (1%). But three of those searches ended with another path or site, and had values up to fourfold, or 1.5 eV, apart. RPBE has no dispersion term, so can put a state that dispersion binds, as it does a large adsorbed molecule, far too high. The methods' agreement is therefore also counted without it. A value “on a cluster” is a hybrid's on the slab, corrected to the named method on a cluster that is cut from it, and so isn't independent of that hybrid's."], "members": [{"member": "As", "note": "Its own record lists a doubt. Its saddle is very loose, or another motion's.", "r²SCAN+rVV10": 1.01, "CCSD(T) on a cluster": 0.98, "HSE06-D3(BJ)": 0.94, "rev-vdW-DF2": 1.04, "RPBE": 1.23, "ωB97M-V on a cluster": 1.02}, {"member": "Ga (monomer)", "note": "Its own record lists a doubt.", "r²SCAN+rVV10": 1.79, "HSE06-D3(BJ)": 1.83, "rev-vdW-DF2": 1.69, "RPBE": 1.51, "ωB97M-V on a cluster": 1.72}, {"member": "In (monomer)", "r²SCAN+rVV10": 1.85, "HSE06-D3(BJ)": 1.88, "rev-vdW-DF2": 1.79, "RPBE": 1.62, "ωB97M-V on a cluster": 1.83}, {"member": "P", "r²SCAN+rVV10": 0.67, "CCSD(T) on a cluster": 0.65, "HSE06-D3(BJ)": 0.6, "rev-vdW-DF2": 0.71, "RPBE": 1.18, "ωB97M-V on a cluster": 0.68}], "agreement": {"margin": 0.03, "all methods but CCSD(T) on a cluster and RPBE and ωB97M-V on a cluster": {"on_each_member's_sign": {"agree": 4, "disagree": 0}, "on_each_pair's_order": {"agree": 6, "disagree": 0}}, "all methods": {"on_each_member's_sign": {"agree": 4, "disagree": 0}, "on_each_pair's_order": {"agree": 6, "disagree": 0}}, "HSE06-D3(BJ) against r²SCAN+rVV10": {"on_each_member's_sign": {"agree": 4, "disagree": 0}, "on_each_pair's_order": {"agree": 6, "disagree": 0}, "mean_difference": -0.0175, "mean_absolute_difference_as_percent_of_the_mean_size": 3.9, "mean_absolute_difference_in_changes_between_members_as_percent_of_their_mean_size": 10.0}, "rev-vdW-DF2 against r²SCAN+rVV10": {"on_each_member's_sign": {"agree": 4, "disagree": 0}, "on_each_pair's_order": {"agree": 6, "disagree": 0}, "mean_difference": -0.0225, "mean_absolute_difference_as_percent_of_the_mean_size": 4.3, "mean_absolute_difference_in_changes_between_members_as_percent_of_their_mean_size": 11.8}, "RPBE against r²SCAN+rVV10": {"on_each_member's_sign": {"agree": 4, "disagree": 0}, "on_each_pair's_order": {"agree": 6, "disagree": 0}, "mean_difference": 0.055, "mean_absolute_difference_as_percent_of_the_mean_size": 23.3, "mean_absolute_difference_in_changes_between_members_as_percent_of_their_mean_size": 65.3}, "ωB97M-V on a cluster against r²SCAN+rVV10": {"on_each_member's_sign": {"agree": 4, "disagree": 0}, "on_each_pair's_order": {"agree": 6, "disagree": 0}, "mean_difference": -0.0175, "mean_absolute_difference_as_percent_of_the_mean_size": 2.1, "mean_absolute_difference_in_changes_between_members_as_percent_of_their_mean_size": 6.3}, "CCSD(T) on a cluster against r²SCAN+rVV10": {"on_each_member's_sign": {"agree": 2, "disagree": 0}, "on_each_pair's_order": {"agree": 1, "disagree": 0}, "mean_difference": -0.025, "mean_absolute_difference_as_percent_of_the_mean_size": 3.0, "mean_absolute_difference_in_changes_between_members_as_percent_of_their_mean_size": 2.9}}}, {"quantity": "the saddle's energy from the gas, in eV", "methods_and_checks": ["Plane-wave PAW DFT on slabs in VASP 6.6.1, with no zero-point terms. A learned potential proposed the structures, r²SCAN+rVV10 converged them, and any other method is a single point on those. This sort of step missed our check against measurements. Against 4 measured apparent activation energies, of silanes with silica's OH and of water with Al–CH₃, with zero-point terms added, r²SCAN+rVV10 was off by 0.27 eV on average (31% of their mean size), and too low in 2. On the same structures the error was 0.26 eV (30%) in HSE06-D3(BJ), 0.28 eV (33%) in rev-vdW-DF2, 0.48 eV (56%) in RPBE. Of 5 differences over 0.3 eV between those cases, r²SCAN+rVV10 had the right sign in 3, and was off by 0.45 eV (55%) on average. One reference was measured in supercritical CO₂, and one is our slope through two measured rates. No barrier of a metal precursor, or on a nitride, was checked. As a rough test of energies, one molecule's ligand exchanges in r²SCAN+rVV10 released this share of a whole cycle's measured heat, which includes the film's condensation: 72% for Al₂O₃. These checks, and any counts of repeated searches, are from calculations in our DFT code, another code. On our DFT code's structures for 81 cases, VASP's barriers and energies differed from that code's by a mean 0.016 eV in r²SCAN+rVV10 (1.4% of their mean size), by 0.009 eV or less in HSE06-D3(BJ) and RPBE (under 1%), and by 0.031 eV in rev-vdW-DF2 (3%). In the 38 quickest of 64 cases that were repeated whole, r²SCAN+rVV10's values differed by a median 0.013 eV (1%). But three of those searches ended with another path or site, and had values up to fourfold, or 1.5 eV, apart. RPBE has no dispersion term, so can put a state that dispersion binds, as it does a large adsorbed molecule, far too high. The methods' agreement is therefore also counted without it. A value “on a cluster” is a hybrid's on the slab, corrected to the named method on a cluster that is cut from it, and so isn't independent of that hybrid's."], "members": [{"member": "As", "note": "Its own record lists a doubt. Its saddle is very loose, or another motion's.", "r²SCAN+rVV10": -0.1, "CCSD(T) on a cluster": -0.12, "HSE06-D3(BJ)": -0.24, "rev-vdW-DF2": 0.02, "RPBE": 1.23, "ωB97M-V on a cluster": -0.11}, {"member": "Ga (monomer)", "note": "Its own record lists a doubt. Its saddle is very loose, or another motion's.", "r²SCAN+rVV10": -0.6, "HSE06-D3(BJ)": -0.69, "rev-vdW-DF2": -0.46, "RPBE": 0.48, "ωB97M-V on a cluster": -0.67}, {"member": "In (monomer)", "r²SCAN+rVV10": -1.23, "HSE06-D3(BJ)": -1.37, "rev-vdW-DF2": -1.02, "RPBE": 0.31, "ωB97M-V on a cluster": -1.18}, {"member": "P", "r²SCAN+rVV10": -0.15, "CCSD(T) on a cluster": -0.18, "HSE06-D3(BJ)": -0.26, "rev-vdW-DF2": -0.06, "RPBE": 1.18, "ωB97M-V on a cluster": -0.15}], "agreement": {"margin": 0.03, "all methods but CCSD(T) on a cluster and RPBE and ωB97M-V on a cluster": {"on_each_member's_sign": {"agree": 3, "disagree": 0, "too_close_to_tell": 1}, "on_each_pair's_order": {"agree": 5, "disagree": 0, "too_close_to_tell": 1}}, "all methods": {"on_each_member's_sign": {"agree": 0, "disagree": 4}, "on_each_pair's_order": {"agree": 5, "disagree": 0, "too_close_to_tell": 1}}, "HSE06-D3(BJ) against r²SCAN+rVV10": {"on_each_member's_sign": {"agree": 4, "disagree": 0}, "on_each_pair's_order": {"agree": 5, "disagree": 0, "too_close_to_tell": 1}, "mean_difference": -0.12, "mean_absolute_difference_as_percent_of_the_mean_size": 23.1, "mean_absolute_difference_in_changes_between_members_as_percent_of_their_mean_size": 4.7}, "rev-vdW-DF2 against r²SCAN+rVV10": {"on_each_member's_sign": {"agree": 3, "disagree": 0, "too_close_to_tell": 1}, "on_each_pair's_order": {"agree": 6, "disagree": 0}, "mean_difference": 0.14, "mean_absolute_difference_as_percent_of_the_mean_size": 26.9, "mean_absolute_difference_in_changes_between_members_as_percent_of_their_mean_size": 9.9}, "RPBE against r²SCAN+rVV10": {"on_each_member's_sign": {"agree": 0, "disagree": 4}, "on_each_pair's_order": {"agree": 6, "disagree": 0}, "mean_difference": 1.32, "mean_absolute_difference_as_percent_of_the_mean_size": 253.8, "mean_absolute_difference_in_changes_between_members_as_percent_of_their_mean_size": 35.9}, "ωB97M-V on a cluster against r²SCAN+rVV10": {"on_each_member's_sign": {"agree": 4, "disagree": 0}, "on_each_pair's_order": {"agree": 6, "disagree": 0}, "mean_difference": -0.0075, "mean_absolute_difference_as_percent_of_the_mean_size": 6.3, "mean_absolute_difference_in_changes_between_members_as_percent_of_their_mean_size": 9.6}, "CCSD(T) on a cluster against r²SCAN+rVV10": {"on_each_member's_sign": {"agree": 2, "disagree": 0}, "on_each_pair's_order": {"agree": 1, "disagree": 0}, "mean_difference": -0.025, "mean_absolute_difference_as_percent_of_the_mean_size": 20.0, "mean_absolute_difference_in_changes_between_members_as_percent_of_their_mean_size": 20.0}}}, {"quantity": "the adsorption energy, in eV", "methods_and_checks": ["Plane-wave PAW DFT on slabs in VASP 6.6.1, with no zero-point terms. A learned potential proposed the structures, r²SCAN+rVV10 converged them, and any other method is a single point on those. This sort of step missed our check against measurements. Against 4 measured apparent activation energies, of silanes with silica's OH and of water with Al–CH₃, with zero-point terms added, r²SCAN+rVV10 was off by 0.27 eV on average (31% of their mean size), and too low in 2. On the same structures the error was 0.26 eV (30%) in HSE06-D3(BJ), 0.28 eV (33%) in rev-vdW-DF2, 0.48 eV (56%) in RPBE. Of 5 differences over 0.3 eV between those cases, r²SCAN+rVV10 had the right sign in 3, and was off by 0.45 eV (55%) on average. One reference was measured in supercritical CO₂, and one is our slope through two measured rates. No barrier of a metal precursor, or on a nitride, was checked. As a rough test of energies, one molecule's ligand exchanges in r²SCAN+rVV10 released this share of a whole cycle's measured heat, which includes the film's condensation: 72% for Al₂O₃. These checks, and any counts of repeated searches, are from calculations in our DFT code, another code. On our DFT code's structures for 81 cases, VASP's barriers and energies differed from that code's by a mean 0.016 eV in r²SCAN+rVV10 (1.4% of their mean size), by 0.009 eV or less in HSE06-D3(BJ) and RPBE (under 1%), and by 0.031 eV in rev-vdW-DF2 (3%). In the 38 quickest of 64 cases that were repeated whole, r²SCAN+rVV10's values differed by a median 0.013 eV (1%). But three of those searches ended with another path or site, and had values up to fourfold, or 1.5 eV, apart. RPBE has no dispersion term, so can put a state that dispersion binds, as it does a large adsorbed molecule, far too high. The methods' agreement is therefore also counted without it. A value “on a cluster” is a hybrid's on the slab, corrected to the named method on a cluster that is cut from it, and so isn't independent of that hybrid's."], "members": [{"member": "As", "note": "Its own record lists a doubt.", "r²SCAN+rVV10": -1.11, "CCSD(T) on a cluster": -1.1, "HSE06-D3(BJ)": -1.18, "rev-vdW-DF2": -1.02, "RPBE": 0.05, "ωB97M-V on a cluster": -1.14}, {"member": "Ga (monomer)", "note": "Its own record lists a doubt.", "r²SCAN+rVV10": -2.09, "HSE06-D3(BJ)": -2.22, "rev-vdW-DF2": -1.89, "RPBE": -1.03, "ωB97M-V on a cluster": -2.12}, {"member": "In (monomer)", "r²SCAN+rVV10": -2.03, "HSE06-D3(BJ)": -2.18, "rev-vdW-DF2": -1.83, "RPBE": -0.98, "ωB97M-V on a cluster": -2.12}, {"member": "P", "r²SCAN+rVV10": -0.82, "CCSD(T) on a cluster": -0.83, "HSE06-D3(BJ)": -0.85, "rev-vdW-DF2": -0.76, "RPBE": 0.26, "ωB97M-V on a cluster": -0.82}], "agreement": {"margin": 0.03, "all methods but CCSD(T) on a cluster and RPBE and ωB97M-V on a cluster": {"on_each_member's_sign": {"agree": 4, "disagree": 0}, "on_each_pair's_order": {"agree": 6, "disagree": 0}}, "all methods": {"on_each_member's_sign": {"agree": 2, "disagree": 2}, "on_each_pair's_order": {"agree": 5, "disagree": 0, "too_close_to_tell": 1}}, "HSE06-D3(BJ) against r²SCAN+rVV10": {"on_each_member's_sign": {"agree": 4, "disagree": 0}, "on_each_pair's_order": {"agree": 6, "disagree": 0}, "mean_difference": -0.095, "mean_absolute_difference_as_percent_of_the_mean_size": 6.3, "mean_absolute_difference_in_changes_between_members_as_percent_of_their_mean_size": 8.9}, "rev-vdW-DF2 against r²SCAN+rVV10": {"on_each_member's_sign": {"agree": 4, "disagree": 0}, "on_each_pair's_order": {"agree": 6, "disagree": 0}, "mean_difference": 0.137, "mean_absolute_difference_as_percent_of_the_mean_size": 9.1, "mean_absolute_difference_in_changes_between_members_as_percent_of_their_mean_size": 11.2}, "RPBE against r²SCAN+rVV10": {"on_each_member's_sign": {"agree": 2, "disagree": 2}, "on_each_pair's_order": {"agree": 6, "disagree": 0}, "mean_difference": 1.09, "mean_absolute_difference_as_percent_of_the_mean_size": 71.9, "mean_absolute_difference_in_changes_between_members_as_percent_of_their_mean_size": 7.4}, "ωB97M-V on a cluster against r²SCAN+rVV10": {"on_each_member's_sign": {"agree": 4, "disagree": 0}, "on_each_pair's_order": {"agree": 5, "disagree": 0, "too_close_to_tell": 1}, "mean_difference": -0.0375, "mean_absolute_difference_as_percent_of_the_mean_size": 2.5, "mean_absolute_difference_in_changes_between_members_as_percent_of_their_mean_size": 5.7}, "CCSD(T) on a cluster against r²SCAN+rVV10": {"on_each_member's_sign": {"agree": 2, "disagree": 0}, "on_each_pair's_order": {"agree": 1, "disagree": 0}, "mean_difference": 0.0, "mean_absolute_difference_as_percent_of_the_mean_size": 1.0, "mean_absolute_difference_in_changes_between_members_as_percent_of_their_mean_size": 6.9}}}, {"quantity": "the reaction energy, in eV", "methods_and_checks": ["Plane-wave PAW DFT on slabs in VASP 6.6.1, with no zero-point terms. A learned potential proposed the structures, r²SCAN+rVV10 converged them, and any other method is a single point on those. This sort of step missed our check against measurements. Against 4 measured apparent activation energies, of silanes with silica's OH and of water with Al–CH₃, with zero-point terms added, r²SCAN+rVV10 was off by 0.27 eV on average (31% of their mean size), and too low in 2. On the same structures the error was 0.26 eV (30%) in HSE06-D3(BJ), 0.28 eV (33%) in rev-vdW-DF2, 0.48 eV (56%) in RPBE. Of 5 differences over 0.3 eV between those cases, r²SCAN+rVV10 had the right sign in 3, and was off by 0.45 eV (55%) on average. One reference was measured in supercritical CO₂, and one is our slope through two measured rates. No barrier of a metal precursor, or on a nitride, was checked. As a rough test of energies, one molecule's ligand exchanges in r²SCAN+rVV10 released this share of a whole cycle's measured heat, which includes the film's condensation: 72% for Al₂O₃. These checks, and any counts of repeated searches, are from calculations in our DFT code, another code. On our DFT code's structures for 81 cases, VASP's barriers and energies differed from that code's by a mean 0.016 eV in r²SCAN+rVV10 (1.4% of their mean size), by 0.009 eV or less in HSE06-D3(BJ) and RPBE (under 1%), and by 0.031 eV in rev-vdW-DF2 (3%). In the 38 quickest of 64 cases that were repeated whole, r²SCAN+rVV10's values differed by a median 0.013 eV (1%). But three of those searches ended with another path or site, and had values up to fourfold, or 1.5 eV, apart. RPBE has no dispersion term, so can put a state that dispersion binds, as it does a large adsorbed molecule, far too high. The methods' agreement is therefore also counted without it. A value “on a cluster” is a hybrid's on the slab, corrected to the named method on a cluster that is cut from it, and so isn't independent of that hybrid's."], "members": [{"member": "As", "note": "Its own record lists a doubt.", "r²SCAN+rVV10": -0.1, "CCSD(T) on a cluster": -0.33, "HSE06-D3(BJ)": -0.26, "rev-vdW-DF2": -0.05, "RPBE": 0.43, "ωB97M-V on a cluster": -0.26}, {"member": "Ga (monomer)", "note": "Its own record lists a doubt. In RPBE another of its products lies lower.", "r²SCAN+rVV10": -0.55, "HSE06-D3(BJ)": -0.65, "rev-vdW-DF2": -0.38, "RPBE": 0.59}, {"member": "In (monomer)", "r²SCAN+rVV10": -0.67, "HSE06-D3(BJ)": -0.79, "rev-vdW-DF2": -0.47, "RPBE": 0.47}, {"member": "P", "r²SCAN+rVV10": -0.51, "CCSD(T) on a cluster": -0.71, "HSE06-D3(BJ)": -0.65, "rev-vdW-DF2": -0.45, "RPBE": 0.0, "ωB97M-V on a cluster": -0.67}], "agreement": {"margin": 0.03, "all methods but CCSD(T) on a cluster and RPBE and ωB97M-V on a cluster": {"on_each_member's_sign": {"agree": 4, "disagree": 0}, "on_each_pair's_order": {"agree": 4, "disagree": 1, "too_close_to_tell": 1}}, "all methods": {"on_each_member's_sign": {"agree": 0, "disagree": 3, "too_close_to_tell": 1}, "on_each_pair's_order": {"agree": 2, "disagree": 4}}, "HSE06-D3(BJ) against r²SCAN+rVV10": {"on_each_member's_sign": {"agree": 4, "disagree": 0}, "on_each_pair's_order": {"agree": 5, "disagree": 0, "too_close_to_tell": 1}, "mean_difference": -0.13, "mean_absolute_difference_as_percent_of_the_mean_size": 28.4, "mean_absolute_difference_in_changes_between_members_as_percent_of_their_mean_size": 11.4}, "rev-vdW-DF2 against r²SCAN+rVV10": {"on_each_member's_sign": {"agree": 4, "disagree": 0}, "on_each_pair's_order": {"agree": 4, "disagree": 1, "too_close_to_tell": 1}, "mean_difference": 0.12, "mean_absolute_difference_as_percent_of_the_mean_size": 26.2, "mean_absolute_difference_in_changes_between_members_as_percent_of_their_mean_size": 32.0}, "RPBE against r²SCAN+rVV10": {"on_each_member's_sign": {"agree": 0, "disagree": 3, "too_close_to_tell": 1}, "on_each_pair's_order": {"agree": 2, "disagree": 4}, "mean_difference": 0.83, "mean_absolute_difference_as_percent_of_the_mean_size": 181.4, "mean_absolute_difference_in_changes_between_members_as_percent_of_their_mean_size": 142.9}, "CCSD(T) on a cluster against r²SCAN+rVV10": {"on_each_member's_sign": {"agree": 2, "disagree": 0}, "on_each_pair's_order": {"agree": 1, "disagree": 0}, "mean_difference": -0.215, "mean_absolute_difference_as_percent_of_the_mean_size": 70.5, "mean_absolute_difference_in_changes_between_members_as_percent_of_their_mean_size": 7.3}, "ωB97M-V on a cluster against r²SCAN+rVV10": {"on_each_member's_sign": {"agree": 2, "disagree": 0}, "on_each_pair's_order": {"agree": 1, "disagree": 0}, "mean_difference": -0.16, "mean_absolute_difference_as_percent_of_the_mean_size": 52.5, "mean_absolute_difference_in_changes_between_members_as_percent_of_their_mean_size": 0.0}}}]}